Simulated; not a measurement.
{"formula": "Ti8Sb", "space_group": "I4/mmm", "property": "relaxed structure and formation energy", "method": {"name": "r²SCAN", "program": "dft", "known_error": "On alloys and other crystals with few anions or none in our tests, it missed measured formation enthalpies by 0.05 eV per atom and volumes by 1.5% on average. Its competing phases and elements may have used any of our builds. Put on one zero, their energies agreed within 0.13 meV per atom in nine of ten, but about one magnetic run in fifty ended in another state."}, "notes": ["A learned potential took the relaxation's first steps, and DFT finished it. No distortion of lower symmetry was looked for, except any that an order of spins or orbitals brings, so the crystal may be unstable against one.", "The values with spin–orbit coupling rest on a further run, with no atom moved. All the others leave it out.", "The hull is built from a list of measured and predicted phases of these elements, in the same method. Most of those were relaxed by a learned potential and then loosely by DFT, which in a few left the potential's cell as it was.", "In our tests the cohesive energies of 22 transition metals missed by 0.4 eV per atom on average, and a compound carries its elements' errors in proportion.", "The states at the Fermi level are averaged over about 0.1 eV.", "A label such as Ti1 counts that element's sites, in the structure's order.", "The formation energy is relative to ω-Ti (lower in r²SCAN than its usual form) and rhombohedral Sb.", "Our list of phases has no other structure of this formula, so none was compared."], "caution": "Some of these results are doubtful; see the notes after them.", "structure": {"cell": {"a": 9.046, "c": 3.874}, "sites": [["Ti", "8h", 0.3277, 0.3277, 0], ["Ti", "8i", 0.3385, 0, 0], ["Sb", "2a", 0, 0, 0]], "relaxed_in": "r²SCAN", "before_relaxation": {"source": "a calculated one from the Alexandria database", "space_group": "I4/mmm", "cell": {"a": 9.022, "c": 3.903}, "sites": [["Ti", "8h", 0.328, 0.328, 0], ["Ti", "8i", 0.3376, 0, 0], ["Sb", "2a", 0, 0, 0]]}}, "values": {"formation_energy_eV_per_atom": -0.153, "energy_above_hull_meV_per_atom": 45, "cohesive_energy_eV_per_atom": 4.6, "band_gap_eV": 0.0, "states_at_fermi_level_per_eV_per_atom": 1.11, "unenhanced_sommerfeld_coefficient_mJ_per_K2_per_mol_of_atoms": 2.62, "density_g_per_cm3": 5.29, "volume_Å3_per_atom": 17.61, "magnetic_order": "none", "formation_energy_with_spin_orbit_eV_per_atom": -0.152, "band_gap_with_spin_orbit_eV": 0.0, "states_at_fermi_level_with_spin_orbit_per_eV_per_atom": 1.11, "dimensions_of_bonding": 3, "is_polar": false, "nearest_neighbours_Å": {"Ti–Ti": 2.78, "Ti–Sb": 2.93}, "neighbours": {"Ti1": "10 Ti at 2.78 to 3.12 Å and 2 Sb at 2.93 Å [cuboctahedron]", "Ti2": "11 Ti at 2.83 to 2.97 Å and 1 Sb at 3.06 Å [cuboctahedron]", "Sb": "12 Ti (8 at 2.93 and 4 at 3.06 Å) [cuboctahedron]"}, "shortest_distances_of_other_pairs_Å": {"Sb–Sb": 3.87}, "lowest_mixture_of_other_formulas": [{"formula": "Ti", "share_of_atoms": 0.556}, {"formula": "Ti3Sb", "space_group": "Pm-3n", "share_of_atoms": 0.444, "formation_energy_eV_per_atom": -0.444, "structure_is_from": "the Materials Project"}], "energy_above_that_mixture_meV_per_atom": 45}, "notes_on_the_results": {"notes": ["The relaxed crystal is itself among the listed phases, one from Alexandria.", "No state is clearly lower than this one, of those found from eight collinear starts."]}, "run_times": {"relaxation_and_ground_state": ["The learned potential PET-MAD, first guess at the structure, which DFT may not use (9 atoms): 13 s on 4 vCPUs (AMD EPYC).", "r²SCAN single point, 7 runs (9 atoms): from 11 s (81 k-points, spin-polarised) to 22 s (320 k-points, spin-polarised, light settings) on 4 vCPUs (AMD EPYC), summing to 2.0 min.", "r²SCAN single point, 6 runs (spin-polarised): from 13 s (9 atoms, 320 k-points, light settings) to 38 s (9 atoms, 648 k-points) on 16 vCPUs (AMD EPYC), summing to 2.0 min.", "r²SCAN relaxation (9 atoms, 320 k-points, 6 steps): 10 s on 16 vCPUs (AMD EPYC).", "r²SCAN single point with band energies (9 atoms, 320 k-points, bands at 145 k-points): 8 s on 16 vCPUs (AMD EPYC).", "r²SCAN single point with density of states (9 atoms, 192 k-points, 1,536-point k-mesh for the density of states): 15 s on 4 vCPUs (AMD EPYC).", "r²SCAN+SOC single point with density of states (9 atoms, 192 k-points, 1,536-point k-mesh for the density of states): 24 s on 16 vCPUs (AMD EPYC).", "Together these used 53 vCPU-minutes."]}}